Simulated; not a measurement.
{"formula": "RbCeAgS3", "space_group": "Cmcm", "property": "spin–orbit splittings at the band edges", "method": {"name": "r²SCAN with spin–orbit coupling", "program": "dft", "known_error": "In our tests on 11 semiconductors with no atom heavier than tellurium, r²SCAN's split-off energies were typically 5% under the measured ones (in Carrier and Wei, arXiv:cond-mat/0403409), while its gaps are usually too narrow, and its spin splittings have had only one test against measurement (Sakano et al., arXiv:1205.3005)."}, "notes": ["The bands, and so the gap, were made self-consistent with spin–orbit coupling, with no atom moved.", "The crystal has an inversion, which with time reversal keeps every level twofold, so no band's spins are split.", "Coordinates of k are in the reciprocal axes of the conventional cell.", "The remaining notes are on the crystal's structure and ground state.", "r²SCAN leaves the 4f electron of trivalent Ce at the Fermi level, which can make an insulator a metal. A partly filled 4f shell has several states in r²SCAN, and a calculation can end in one that is up to 0.1 eV per atom above the lowest.", "r²SCAN+rVV10 puts Cu's and Ag's filled d levels too high, so such a compound's gap is typically 0.6 to 1.1 eV too narrow, and can close."], "caution": "The crystal's structure or ground state is in some doubt; see the notes after the results.", "structure": {"cell": {"a": 4.137, "b": 14.254, "c": 10.54}, "sites": [["Rb", "4c", 0, 0.2585, 0.25], ["Ag", "4c", 0, 0.5432, 0.25], ["Ce", "4a", 0, 0, 0], ["S", "4c", 0, 0.9394, 0.25], ["S", "8f", 0, 0.376, 0.5421]], "relaxed_in": "r²SCAN+rVV10", "starting_structure": "a calculated one, made by putting other elements into a structure from the Materials Project or the Crystallography Open Database and relaxing it with the learned potential PET-OMat"}, "values": {"r²SCAN_gap_without_the_coupling_eV": 1.06, "r²SCAN_gap_with_the_coupling_eV": 0.94, "valence_top_at": "near k = (0, 1, 0.25)", "conduction_bottom_at": "zone-boundary point k = (0.5, 0.5, 0)", "valence_spin_splitting_meV": 0, "valence_spin_splitting_coefficient_α_eV_Å": 0, "conduction_spin_splitting_meV": 0, "conduction_spin_splitting_coefficient_α_eV_Å": 0}, "ground_state": {"method": "r²SCAN+rVV10", "program": "dft", "energy_above_hull_meV_per_atom": 0, "magnetic_order": "none"}, "notes_on_the_results": {"notes": ["Without the coupling, neither edge is a threefold level that lies clear of the other bands, so no split-off energy is given.", "The remaining notes are on the crystal's structure and ground state.", "Its Ce comes out tetravalent, with no moment, which is doubtful in a compound without N, O, F or Cl: in our tests Ce was trivalent in all 30 such compounds that had a gap and a measured structure, though most of their formulas ask for that. So the real crystal, if it exists, may have moments on Ce, and then a narrower gap or none, whatever the method's usual error."]}, "run_times": {"this_property": ["r²SCAN single point, 2 runs (12 atoms): 8 s (48 k-points) and 27 s (144 k-points) on 4 vCPUs.", "r²SCAN single point with band energies, 4 runs (12 atoms, 48 k-points): from 9 s (bands at 7 k-points) to 22 s (bands at 53 k-points) on 4 vCPUs, summing to 60 s.", "r²SCAN+SOC single point with band energies (12 atoms, 48 k-points, with a search for the band edges over many further k-points): 13 s on 16 vCPUs (AMD EPYC).", "Together these used 9.8 vCPU-minutes."]}}